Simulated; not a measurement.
{"formula": "VZnAl2", "space_group": "P4/mmm", "property": "electric field gradients and quadrupole couplings", "method": {"name": "r²SCAN", "program": "dft", "known_error": "In our tests on 74 crystals, none a known magnet or with a U, 83 quadrupole couplings lay typically 10% from the measured ones, but small ones can be far off, and in four salts with nearly degenerate d orbitals Fe's Mössbauer splittings were mostly 1.6 to 3 times too large."}, "notes": ["The gradients are for atoms at rest. Vzz is the tensor's principal value of largest size. A coupling is the size of eQVzz/h, for the isotope's tabulated quadrupole moment Q (Stone, IAEA, INDC(NDS)-0833, 2021)."], "caution": "Some of these results are doubtful; see the notes after them.", "structure": {"cell": {"a": 3.937, "c": 3.724}, "sites": [["V", "1a", 0, 0, 0], ["Zn", "1c", 0.5, 0.5, 0], ["Al", "2e", 0, 0.5, 0.5]], "relaxed_in": "r²SCAN", "starting_structure": "a calculated one, made by putting other elements into a structure from the Materials Project or the Crystallography Open Database and relaxing it with the learned potential PET-OMat"}, "values": {"sites": {"V": {"Vzz_1e21_V_per_m2": -2.25, "asymmetry": 0.82, "isotope": "51V", "quadrupole_coupling_size_MHz": 2.83, "highest_NQR_line_MHz": 0.563}, "Zn": {"Vzz_1e21_V_per_m2": 3.21, "asymmetry": 0.2, "isotope": "67Zn", "quadrupole_coupling_size_MHz": 9.46, "highest_NQR_line_MHz": 2.82}, "Al": {"Vzz_1e21_V_per_m2": 1.98, "asymmetry": 0.23, "Vzz_axis": "at right angles to c", "isotope": "27Al", "quadrupole_coupling_size_MHz": 7.03, "highest_NQR_line_MHz": 2.09}}}, "ground_state": {"method": "r²SCAN", "program": "dft", "energy_above_hull_meV_per_atom": 45, "magnetic_order": "antiferromagnetic"}, "notes_on_the_results": {"notes": ["By Löwdin's projections, Al's p orbital along the axis of Vzz holds 0.81 electrons, and the two across it 0.90 each on average. These counts move charge from anions to cations, so they compare only between sites with like neighbours, and to about 0.03 electron. In our tests an imbalance of under 0.2 electron followed the gradient poorly.", "At V and Zn, a coarser mesh of k-points may change the gradient by up to a quarter, or by 0.04 × 10²¹ V/m² where it is small.", "The gradients are those of the magnetic state, whose order, uneven filling of the orbitals or slight distortion can give a site a gradient or an asymmetry that the structure's symmetry forbids. Where it makes a site's atoms differ, the largest is given. Vzz runs from +1.65 to +1.98 at Al. An NQR line leaves out the hyperfine field of that order, which would split it.", "Where the asymmetry is near 1, Vzz's sign and axis say little.", "The remaining notes are on the crystal's structure and ground state.", "Only some starts reach its moments, and DFT often gives such a metal moments that the real one lacks, so this one's may not be real.", "In its magnetic order, a distortion strains the crystal by up to 1.3%, which is averaged out in the structure that is given."]}, "run_times": {"this_property": ["r²SCAN single point with electric field gradients, 2 runs (8 atoms, spin-polarised): 20 s (1,584 k-points) and 31 s (3,388 k-points) on 16 vCPUs (AMD EPYC).", "r²SCAN single point (8 atoms, 800 k-points, spin-polarised): 14 s on 16 vCPUs (AMD EPYC).", "Together these used 17 vCPU-minutes."]}}